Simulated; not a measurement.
{"subject": "A step of wet etching: the Zn–O bond of Zn(OH)(H₂O)₂–OSn(OH)₃, attacked in water by H₃PO₄, with 3 further water molecules", "context": "The cluster is a free molecule that stands for one site of an oxide of In, Ga, Zn or Sn, such as IGZO or ITO, with no lattice to hold it. A metal starts with at most four neighbours here, fewer than it has in many solids, and so may react far more easily than its film. Its levels include its uptake of water, which is taken to be fast, so they aren't like for like with a nonmetal's. It can take up only the case's own few waters, which it shares with any second metal, so it may still have too few. The etchant is met in hot phosphoric acid. Clusters and etchants are crossed systematically, so this needn't be a workable etch, and one step's rate isn't a film's etch rate.", "cluster_smiles": "[OH][Sn]([OH])([OH])[O:2][Zn:1]([OH])(<-[OH2])<-[OH2]", "etchant_smiles": "[OH:3]P(O)(O)=O", "numbered_atoms": "1 is the centre, 2 leaves it, and 3 or an atom like it attacks. Protons on N, O, S and halogens are free to move, so the names are of the starting forms.", "total_charge": 0, "method": {"search": "A learned potential (OrbMol-v2), with a correction for the solvent that we fitted to DFT, searched at random for the complexes, intermediates and saddles, with protons passing directly or by way of the other molecules. It kept only paths on which the named etchant breaks the named bond, though a water may bind the centre too, and which leave the cluster's other bonds whole. So an attack by another of the molecules, on another bond or on a capping group may be faster. It also left out structures with a further bridge to a metal, which can be much lower. Most of that search ran on a quicker network that we taught to copy the potential, which then refined the lowest. A second search tried more of the waters on each metal, and other ways of sharing them and their protons, at the minima and saddles of the likelier paths, and a third did so again at those that then seemed to decide the barrier. DFT converged those that seemed clearly lower, and ωB97M-V chose among them. B3LYP-D4 binds each of a metal's ligands about 10 kJ/mol more weakly than ωB97M-V. That, and its liking for H₃O⁺, were then allowed for in choosing those forms, the paths and the side wells. All structures are closed shells, so no path by way of radicals, or of the solid's own electrons and holes, was searched.", "structures_and_vibrations": "B3LYP-D4 in PySCF, in a C-PCM continuum of water with SMD's radii (but at least 2 Å for metals), then converged the lowest candidates, followed each saddle downhill to both its ends by relaxations in short steps, and gave the vibrations, by differences of its forces. Its basis is def2-SVP on H to F, and def2-TZVP on heavier atoms without the main groups' f functions, with diffuse functions on N, chalcogens and halogens. Every structure, vibration and energy here is from DFT or beyond. ", "energies": "Final energies are single points by PySCF, in the def2-TZVPD basis with density fitting, in SMD's continuum of water at 25 °C, with SMD18's radii for Br and I and at least 2 Å for each metal. Elements past Kr have def2's scalar-relativistic core potentials, and there is no other relativity, no spin–orbit coupling and no counterpoise correction. The second continuum is C-PCM, with 1.2 times the van der Waals radii (1.32 Å for H, and at least 2.4 Å for metals) and no surface tensions. The values in a vacuum are on the same structures. There most ions with two or more negative charges don't bind their last electrons, which only the basis holds in. CCSD(T) is a composite estimate of its basis limit in a vacuum, with ωB97M-V's solvation energy added: Hartree–Fock in quadruple zeta, MP2's correlation extrapolated from triple and quadruple zeta (both by PySCF), and Psi4's DLPNO-CCSD(T) less its local MP2 in triple zeta, with its normal cut-offs, but for a tight one on pairs and looser ones on triples. The bases are jun-cc-pV(n+d)Z for H, B to F and Al to Cl, cc-pwCVnZ for the d block, and aug-cc-pwCVnZ less its highest diffuse shell for the heavier p block, with core potentials from Cu on. The d block's outer cores and the heavier p block's d shells are correlated, and other cores are frozen. On 14 small reactions of ours, the local approximation was 0.014 eV (0.6% of their mean size) from canonical CCSD(T) on average, and at most 0.04 eV (3%), and bound every complex a little too weakly.", "charges_and_bond_orders": "Charges, Wiberg's bond orders (both in intrinsic atomic orbitals) and frontier levels are ωB97M-V's in SMD. Atoms are numbered by their lines in that point's own structure, and angles are in degrees.", "free_energies": "A free energy adds to each method's energy the zero-point and thermal terms of a rigid rotor and harmonic oscillator, with Grimme's free-rotor entropy for soft modes, at 1 mol/L. Each state is the lowest arrangement that was found for it, with no symmetry number or entropy of conformers, so values are for one bond. Changes of conformer and of hydrogen bonds, the moves of protons away from an intermediate's centre or within the reactants' and products' complexes, and a metal's uptake of water are all taken to be fast.", "barriers_and_rates": "The barrier is the largest rise in free energy along the path, from the separate reactants, their complex, or any intermediate that is reached before that rise's top. B3LYP-D4, with estimated thermal terms, judges which minima off the path are so reached. But where such a minimum seemed deep enough to raise the barrier, and its way in lay within about 30 kJ/mol of that top, ωB97M-V at 25 °C settles it for all methods. Every method's barrier is along the path that is lowest by ωB97M-V, which needn't be its own lowest. Rates are Eyring's, with no tunnelling or recrossing. The continuum is that of pure water at 25 °C at every temperature, which is a rough stand-in for a hot or concentrated bath, and its own entropy is counted in the energy. Bringing molecules together costs a gas's entropy here, so a barrier from the separate reactants probably grows too fast with temperature, by roughly 15 kJ/mol in 100 K, and these rates give no reliable activation energy."}, "known_errors": "These calculations missed their check against measurements, in every method. On 31 measured rates of molecules in water, ωB97M-V's barriers are 13 kJ/mol (17%) off on average, which is over a hundredfold in rate. It orders 49 of 53 clearly different pairs of molecules' rates rightly, but its differences are about as far off as the measured ones are large. Against 19 etch rates of Si, Ge and their compounds, each taken as one site's barrier, it's 27 kJ/mol (30%) off, and orders only 16 of 21 clear pairs rightly, so it doesn't predict selectivities. Its 22 activation energies are 30 kJ/mol (51%) too low on average. No molecule tested an oxidation, fluoride's attack on Si, or any bond of Si or Ge but Si–O, and nothing tested HfO₂, ZrO₂, a low-k film or any III–V compound but AlN. For metals, ωB97M-V's barriers are 15 kJ/mol (29%) too low on average for eight exchanges on dissolved Al and Ga. Against nine etch rates of metals' oxides they are 44 (54%) too low, and order only 8 of 14 clear pairs rightly. In our own tests, three new searches in place of the one, with an earlier and less thorough way of following them up, moved 102 barriers by 4 kJ/mol (6%) on average, 13 of them by over 10, and by at most 26. Converging and vibrating the structures again in a triple-zeta basis on every atom moved 21 smaller cases' barriers by 1.2 kJ/mol (1.4%) on average, and by at most 4. The forces leave out the grid's response. Adding it, on a finer grid, moved 34 structures' free energies by 0.3 kJ/mol on average (0.4% of a typical barrier), and by at most 3.", "separate_reactants": {"about": "The zero of every level is the cluster alone at 1 mol/L, and the etchant together with its waters at 1 mol/L, each in the continuum. Its metal has taken up no more water there, so the other levels include any that it then binds.", "cluster": {"centre": "Zn2", "centre's_charge": 1.55, "centre's_neighbours": [{"atoms": "Zn2–O5", "group": "O(Sn), which leaves", "length_ang": 1.94, "bond_order": 0.2, "charge": -1.22, "hydrogen_bonds_accepted": 0}, {"atoms": "Zn2–O1", "group": "OH", "length_ang": 1.889, "bond_order": 0.28, "charge": -1.2, "hydrogen_bonds_accepted": 0, "angle_from_the_leaving_atom": 133}, {"atoms": "Zn2–O3", "group": "OH₂", "length_ang": 2.127, "bond_order": 0.11, "charge": -0.83, "hydrogen_bonds_accepted": 0, "angle_from_the_leaving_atom": 100}, {"atoms": "Zn2–O4", "group": "OH₂", "length_ang": 2.114, "bond_order": 0.1, "charge": -0.83, "hydrogen_bonds_accepted": 0, "angle_from_the_leaving_atom": 101}], "highest_filled_eV": -10.259, "lowest_empty_eV": -0.176}, "etchant_with_its_waters": {"molecules": "H₃PO₄ + 3 H₂O", "highest_filled_eV": -11.023, "imaginary_modes_counted_as_real_per_cm": ["14i"]}}, "mechanism": "binding first: the metal takes a new group, beside its waters or in place of one, and the bond breaks afterwards", "lowest_path_found": [{"point": "the reactants' complex", "molecules": "SnZnH₁₆O₁₀²⁺ + HPO₄²⁻", "free_energy_at_25_C_kJ_per_mol": {"ωB97M-V": -132.5, "PBE0-D3(BJ)": -126.6, "r²SCAN-D4": -144.2, "LC-ωPBE-D3(BJ)": -134.1, "ωB97M-V in C-PCM": -138.5}, "energy_without_thermal_terms_by_ωB97M-V_kJ_per_mol": -207.3, "centre": "Zn6", "centre's_charge": 1.57, "centre's_neighbours": [{"atoms": "Zn6–O5", "group": "OH(Sn), which leaves", "length_ang": 2.0, "bond_order": 0.15, "charge": -0.98, "hydrogen_bonds_accepted": 0}, {"atoms": "Zn6–O7", "group": "OH₂", "length_ang": 2.09, "bond_order": 0.13, "charge": -0.84, "hydrogen_bonds_accepted": 0, "angle_from_the_leaving_atom": 94}, {"atoms": "Zn6–O8", "group": "OH₂", "length_ang": 2.111, "bond_order": 0.12, "charge": -0.85, "hydrogen_bonds_accepted": 0, "angle_from_the_leaving_atom": 92}, {"atoms": "Zn6–O9", "group": "OH₂", "length_ang": 2.058, "bond_order": 0.14, "charge": -0.84, "hydrogen_bonds_accepted": 0, "angle_from_the_leaving_atom": 118}, {"atoms": "Zn6–O15", "group": "OH₂", "length_ang": 2.082, "bond_order": 0.12, "charge": -0.81, "hydrogen_bonds_accepted": 0, "angle_from_the_leaving_atom": 118}]}, {"point": "saddle 1", "what": "Between the two ends of its descents, Zn6–O14 forms.", "unstable_mode_per_cm": "71i", "that_mode_mostly_changes": ["Zn6–O14"], "free_energy_at_25_C_kJ_per_mol": {"ωB97M-V": -125.7, "PBE0-D3(BJ)": -114.8, "r²SCAN-D4": -136.0, "LC-ωPBE-D3(BJ)": -123.7, "ωB97M-V in C-PCM": -132.6}, "energy_without_thermal_terms_by_ωB97M-V_kJ_per_mol": -204.7, "centre": "Zn6", "centre's_charge": 1.57, "centre's_neighbours": [{"atoms": "Zn6–O5", "group": "OH(Sn), which leaves", "length_ang": 2.026, "bond_order": 0.15, "charge": -0.97, "hydrogen_bonds_accepted": 0}, {"atoms": "Zn6–O3", "group": "OH₂", "length_ang": 2.091, "bond_order": 0.13, "charge": -0.84, "hydrogen_bonds_accepted": 0, "angle_from_the_leaving_atom": 93}, {"atoms": "Zn6–O7", "group": "OH₂", "length_ang": 2.128, "bond_order": 0.12, "charge": -0.82, "hydrogen_bonds_accepted": 0, "angle_from_the_leaving_atom": 149}, {"atoms": "Zn6–O8", "group": "OH₂", "length_ang": 2.09, "bond_order": 0.13, "charge": -0.85, "hydrogen_bonds_accepted": 0, "angle_from_the_leaving_atom": 91}, {"atoms": "Zn6–O14", "group": "O(P)", "length_ang": 2.622, "bond_order": 0.04, "charge": -1.04, "hydrogen_bonds_accepted": 2, "angle_from_the_leaving_atom": 83}, {"atoms": "Zn6–O15", "group": "OH₂", "length_ang": 2.112, "bond_order": 0.11, "charge": -0.81, "hydrogen_bonds_accepted": 0, "angle_from_the_leaving_atom": 107}], "other_imaginary_modes_counted_as_real_per_cm": ["116i"]}, {"point": "intermediate 1", "what": "an intermediate with the bond whole, and a new group other than water on the metal", "molecules": "SnZnH₁₇PO₁₄", "free_energy_at_25_C_kJ_per_mol": {"ωB97M-V": -140.5, "PBE0-D3(BJ)": -121.1, "r²SCAN-D4": -144.5, "LC-ωPBE-D3(BJ)": -132.1, "ωB97M-V in C-PCM": -144.8}, "energy_without_thermal_terms_by_ωB97M-V_kJ_per_mol": -221.6, "centre": "Zn6", "centre's_charge": 1.56, "centre's_neighbours": [{"atoms": "Zn6–O5", "group": "OH(Sn), which leaves", "length_ang": 2.141, "bond_order": 0.11, "charge": -0.91, "hydrogen_bonds_accepted": 1}, {"atoms": "Zn6–O3", "group": "OH₂", "length_ang": 2.166, "bond_order": 0.1, "charge": -0.8, "hydrogen_bonds_accepted": 0, "angle_from_the_leaving_atom": 171}, {"atoms": "Zn6–O8", "group": "OH₂", "length_ang": 2.139, "bond_order": 0.11, "charge": -0.83, "hydrogen_bonds_accepted": 0, "angle_from_the_leaving_atom": 101}, {"atoms": "Zn6–O9", "group": "OH₂", "length_ang": 2.145, "bond_order": 0.11, "charge": -0.83, "hydrogen_bonds_accepted": 0, "angle_from_the_leaving_atom": 84}, {"atoms": "Zn6–O14", "group": "O(P)", "length_ang": 2.046, "bond_order": 0.14, "charge": -1.15, "hydrogen_bonds_accepted": 0, "angle_from_the_leaving_atom": 92}, {"atoms": "Zn6–O17", "group": "OH₂", "length_ang": 2.167, "bond_order": 0.1, "charge": -0.8, "hydrogen_bonds_accepted": 0, "angle_from_the_leaving_atom": 87}]}, {"point": "saddle 2", "what": "Between the two ends of its descents, Zn6–O5 breaks.", "unstable_mode_per_cm": "58i", "that_mode_mostly_changes": ["O5–Zn6"], "free_energy_at_25_C_kJ_per_mol": {"ωB97M-V": -124.0, "PBE0-D3(BJ)": -109.2, "r²SCAN-D4": -129.4, "LC-ωPBE-D3(BJ)": -120.6, "ωB97M-V in C-PCM": -124.2}, "energy_without_thermal_terms_by_ωB97M-V_kJ_per_mol": -196.8, "centre": "Zn6", "centre's_charge": 1.57, "centre's_neighbours": [{"atoms": "Zn6–O5", "group": "OH(Sn), which leaves", "length_ang": 3.104, "bond_order": 0, "charge": -0.89, "hydrogen_bonds_accepted": 1}, {"atoms": "Zn6–O7", "group": "OH₂", "length_ang": 2.055, "bond_order": 0.15, "charge": -0.84, "hydrogen_bonds_accepted": 0, "angle_from_the_leaving_atom": 73}, {"atoms": "Zn6–O8", "group": "OH₂", "length_ang": 2.101, "bond_order": 0.12, "charge": -0.84, "hydrogen_bonds_accepted": 0, "angle_from_the_leaving_atom": 95}, {"atoms": "Zn6–O9", "group": "OH₂", "length_ang": 2.088, "bond_order": 0.11, "charge": -0.81, "hydrogen_bonds_accepted": 0, "angle_from_the_leaving_atom": 166}, {"atoms": "Zn6–O14", "group": "O(P)", "length_ang": 1.98, "bond_order": 0.17, "charge": -1.15, "hydrogen_bonds_accepted": 0, "angle_from_the_leaving_atom": 84}, {"atoms": "Zn6–O17", "group": "OH₂", "length_ang": 2.151, "bond_order": 0.11, "charge": -0.8, "hydrogen_bonds_accepted": 0, "angle_from_the_leaving_atom": 76}], "other_imaginary_modes_counted_as_real_per_cm": ["3i"]}, {"point": "the products' complex", "molecules": "ZnH₁₀PO₈⁺ + SnH₅O₅⁻ + H₂O", "free_energy_at_25_C_kJ_per_mol": {"ωB97M-V": -127.5, "PBE0-D3(BJ)": -122.4, "r²SCAN-D4": -136.2, "LC-ωPBE-D3(BJ)": -125.8, "ωB97M-V in C-PCM": -141.9}, "energy_without_thermal_terms_by_ωB97M-V_kJ_per_mol": -213.8, "centre": "Zn6", "centre's_charge": 1.57, "centre's_neighbours": [{"atoms": "Zn6–O5", "group": "OH(Sn), which leaves", "length_ang": 3.859, "bond_order": 0, "charge": -0.88, "hydrogen_bonds_accepted": 1}, {"atoms": "Zn6–O7", "group": "OH₂", "length_ang": 2.11, "bond_order": 0.12, "charge": -0.84, "hydrogen_bonds_accepted": 0}, {"atoms": "Zn6–O8", "group": "OH₂", "length_ang": 2.035, "bond_order": 0.15, "charge": -0.84, "hydrogen_bonds_accepted": 0}, {"atoms": "Zn6–O14", "group": "O(P)", "length_ang": 1.971, "bond_order": 0.16, "charge": -1.14, "hydrogen_bonds_accepted": 0}, {"atoms": "Zn6–O16", "group": "OH₂", "length_ang": 2.179, "bond_order": 0.1, "charge": -0.81, "hydrogen_bonds_accepted": 0}, {"atoms": "Zn6–O17", "group": "OH₂", "length_ang": 2.067, "bond_order": 0.13, "charge": -0.82, "hydrogen_bonds_accepted": 0}]}], "barrier": {"at_25_C_kJ_per_mol": {"ωB97M-V": 16.6, "PBE0-D3(BJ)": 17.4, "r²SCAN-D4": 15.1, "LC-ωPBE-D3(BJ)": 13.5, "ωB97M-V in C-PCM": 20.6}, "range_over_the_methods_kJ_per_mol": 7.1, "that_range_as_percent_of_ωB97M-V's_barrier": 43, "by_ωB97M-V_it_runs": "from intermediate 1 to saddle 2", "its_parts_by_ωB97M-V_kJ_per_mol": {"energy_in_a_vacuum": 72.7, "the_continuum": -47.9, "zero_point_energy": -5.5, "thermal_enthalpy": -0.4, "minus_T_times_entropy": -2.3}, "the_same_rise_by_the_structures'_B3LYP-D4_kJ_per_mol": 15.2}, "rates": [{"celsius": 25, "barrier_by_ωB97M-V_kJ_per_mol": 16.6, "log10_of_the_rate_per_second_with_1_mol_per_L_of_etchant": {"ωB97M-V": 9.9, "PBE0-D3(BJ)": 9.7, "r²SCAN-D4": 10.2, "LC-ωPBE-D3(BJ)": 10.4, "ωB97M-V in C-PCM": 9.2}}, {"celsius": 80, "barrier_by_ωB97M-V_kJ_per_mol": 16.5, "log10_of_the_rate_per_second_with_1_mol_per_L_of_etchant": {"ωB97M-V": 10.4, "PBE0-D3(BJ)": 10.4, "r²SCAN-D4": 10.6, "LC-ωPBE-D3(BJ)": 11.0, "ωB97M-V in C-PCM": 9.8}}, {"celsius": 160, "barrier_by_ωB97M-V_kJ_per_mol": 17.0, "log10_of_the_rate_per_second_with_1_mol_per_L_of_etchant": {"ωB97M-V": 10.9, "PBE0-D3(BJ)": 11.0, "r²SCAN-D4": 11.1, "LC-ωPBE-D3(BJ)": 11.5, "ωB97M-V in C-PCM": 10.5}}], "net_reaction": {"about": "That bond's reaction with the neutral reagent, between separate molecules in the continuum with no explicit water, each at 1 mol/L but for water, which is pure. The form of O=P(O)(O)[O][Zn]([OH])(<-[OH2])<-[OH2] that is used has O(P) and OH₂(Zn) in place of the named form's OH(P) and OH(Zn), since none was found that is clearly lower by ωB97M-V. Against eight measured equilibria, ωB97M-V's net reactions are 28 kJ/mol (109%) too favourable for the four in which HF replaces a borate's OH, and 6 (47%) off on average for the rest.", "smiles": "O=P(O)(O)O + [OH][Zn](<-[OH2])(<-[OH2])[O][Sn]([OH])([OH])[OH] >> O=P(O)(O)[O][Zn]([OH])(<-[OH2])<-[OH2] + [OH][Sn]([OH])([OH])[OH]", "free_energy_at_25_C_kJ_per_mol": {"ωB97M-V": -73.5, "PBE0-D3(BJ)": -74.3, "r²SCAN-D4": -68.8, "LC-ωPBE-D3(BJ)": -78.6, "CCSD(T)": -70.6, "ωB97M-V in C-PCM": -48.3}, "energy_without_thermal_terms_by_ωB97M-V_kJ_per_mol": -61.9}, "starts_in_the_search": 11165, "doubts": ["Some of these results are doubtful; see the notes after them."], "series": ["Zn(OH)(H₂O)₂ bound to a metal through O, in which what changes is the group that leaves", "Zn(OH)(H₂O)₂–OSn(OH)₃ with each etchant"], "structures_ang": {"the separate cluster": ["O 1.098 -1.063 3.352", "Zn 0.649 -0.524 1.598", "O 0.234 1.559 1.479", "O -1.304 -1.234 1.210", "O 1.498 -0.805 -0.123", "Sn 0.524 -0.113 -1.642", "O 1.264 -0.214 -3.478", "O -1.283 -0.991 -1.502", "O 0.291 1.840 -1.240", "H 2.000 -0.791 3.575", "H 0.158 1.841 0.530", "H -0.598 1.819 1.905", "H -2.008 -0.744 1.663", "H -1.501 -1.165 0.239", "H 1.357 -1.136 -3.773", "H -1.971 -0.546 -2.026", "H -0.407 2.266 -1.766"], "the reactants' complex": ["O 2.829 1.598 -1.968", "Sn 0.841 1.321 -1.652", "O 0.292 2.027 -3.472", "O 0.919 -0.618 -2.637", "O 1.116 0.219 0.093", "Zn 0.277 0.254 1.909", "O -0.175 2.294 1.831", "O 0.764 -1.771 2.254", "O -1.713 -0.242 2.074", "O -2.005 -1.274 -0.265", "P -1.319 -2.611 -0.612", "O -0.535 -2.503 -1.915", "O -2.510 -3.693 -0.868", "O -0.552 -3.204 0.551", "O 1.489 0.686 3.547", "O 0.494 3.029 -0.563", "O -1.282 0.915 -1.296", "H 3.338 1.328 -1.189", "H 0.310 2.997 -3.472", "H 0.835 -0.560 -3.602", "H 0.063 2.660 0.916", "H 1.706 -1.969 2.144", "H 0.273 -2.349 1.580", "H -1.922 -0.712 1.197", "H 1.583 -0.020 4.207", "H -1.877 -0.895 2.772", "H 0.278 -1.390 -2.308", "H -3.075 -3.461 -1.623", "H 1.264 1.491 4.042", "H 1.500 -0.654 -0.081", "H -1.122 2.465 1.950", "H 1.290 3.584 -0.546", "H -1.823 1.066 -2.087", "H -1.555 -0.006 -0.909"], "saddle 1": ["O 2.260 0.441 -3.138", "Sn 0.483 0.661 -2.183", "O -0.165 2.432 0.968", "O 0.105 -1.484 -2.518", "O 1.231 0.119 -0.315", "Zn 0.596 0.575 1.553", "O -0.934 0.466 3.028", "O 1.401 -1.198 2.315", "O -1.511 0.554 -1.272", "O -2.731 -3.026 1.236", "P -1.373 -2.358 0.636", "O -1.315 -2.710 -0.846", "O -0.272 -2.963 1.483", "O -1.498 -0.831 0.837", "O 2.161 1.616 2.517", "O 0.644 2.586 -1.492", "O -0.563 1.112 -3.858", "H 2.984 0.368 -2.497", "H -1.134 2.468 0.995", "H 0.922 -1.994 -2.643", "H -1.416 1.298 3.164", "H 0.177 3.207 -2.073", "H 0.773 -1.948 2.038", "H -1.556 -0.027 -0.414", "H 2.349 2.495 2.148", "H 1.415 -1.204 3.284", "H -0.466 -1.985 -1.799", "H 0.094 2.600 0.004", "H 3.014 1.153 2.536", "H 1.556 -0.795 -0.330", "H -1.491 -0.078 2.413", "H -2.195 0.227 -1.879", "H -0.013 0.985 -4.647", "H -3.530 -2.762 0.751"], "intermediate 1": ["O 1.006 -1.367 -3.658", "Sn 0.054 -0.432 -2.120", "O -1.317 -0.739 3.522", "O -1.250 0.630 -3.270", "O -0.514 0.711 -0.438", "Zn -0.750 -0.060 1.545", "O 1.561 1.306 -2.450", "O 0.351 -1.886 1.388", "O -2.437 -1.080 0.700", "O 2.982 2.460 2.129", "P 2.053 1.561 1.391", "O 2.916 0.430 0.670", "O 1.359 2.376 0.187", "O 0.932 0.910 2.190", "O -1.335 -1.852 -1.591", "O 1.506 -1.186 -0.846", "O -1.999 1.668 1.933", "H 0.526 -1.212 -4.487", "H -0.636 -1.295 3.935", "H -0.779 1.263 -3.833", "H -1.343 1.166 -0.653", "H 0.849 -1.777 0.525", "H -0.238 -2.644 1.253", "H -2.113 -1.433 -0.183", "H -1.933 -2.058 -2.325", "H -2.712 -1.855 1.214", "H 2.385 -0.189 0.072", "H 0.528 1.874 -0.093", "H -1.471 -0.017 4.153", "H 1.775 1.789 -1.622", "H 2.410 0.991 -2.803", "H 2.083 -1.814 -1.307", "H -2.864 1.464 2.325", "H -1.583 2.295 2.547"], "saddle 2": ["O 0.590 -2.126 -3.339", "Sn 0.097 -0.613 -2.063", "O -1.804 -0.209 -3.363", "O 0.979 0.770 -3.273", "O -0.642 0.879 -0.850", "Zn -0.263 -0.063 2.083", "O -1.815 -1.161 1.302", "O 0.990 -1.676 1.589", "O -0.501 -0.537 4.103", "O 2.651 3.288 1.650", "P 1.852 2.172 1.070", "O 2.749 1.392 0.008", "O 0.626 2.778 0.249", "O 1.299 1.154 2.065", "O -1.196 -1.891 -1.092", "O 1.724 -0.874 -0.784", "O -1.536 1.663 2.242", "H 1.194 -1.804 -4.025", "H -2.315 -1.012 -3.563", "H 0.953 1.645 -2.855", "H -1.546 0.721 -0.542", "H 1.325 -1.461 0.662", "H 0.513 -2.516 1.507", "H 0.233 -1.041 4.492", "H -0.961 -2.822 -1.224", "H -0.621 0.234 4.682", "H 2.362 0.509 -0.306", "H 0.082 2.048 -0.227", "H -1.591 0.188 -4.225", "H -2.661 -0.691 1.236", "H -1.597 -1.488 0.361", "H 2.412 -1.417 -1.199", "H -1.143 2.393 1.730", "H -2.440 1.567 1.902"], "the products' complex": ["O 1.178 -1.899 -1.806", "Sn -0.614 -1.155 -2.402", "O 1.027 2.403 3.236", "O 0.382 0.413 -3.312", "O -1.911 0.205 -1.610", "Zn 0.203 -0.533 1.534", "O 1.419 -2.104 0.821", "O -1.429 -1.726 1.299", "O -1.328 -2.012 -4.069", "O 1.213 3.129 0.636", "P 0.663 2.073 -0.270", "O 1.239 2.284 -1.731", "O -0.919 2.256 -0.371", "O 0.933 0.622 0.113", "O -1.513 -2.535 -1.160", "O -1.151 0.953 2.373", "O 1.329 -0.276 3.248", "H 1.912 -1.374 -2.164", "H 1.227 3.120 3.855", "H -0.204 0.867 -3.939", "H -2.554 -0.233 -1.028", "H -1.495 -2.081 0.347", "H -2.269 -1.277 1.485", "H 0.932 1.556 -2.380", "H -1.101 -3.410 -1.234", "H -0.977 -1.574 -4.861", "H -1.550 1.445 1.633", "H -1.356 1.478 -0.861", "H 1.173 2.759 2.318", "H 1.129 -2.991 1.084", "H 1.359 -2.080 -0.182", "H -0.591 1.618 2.836", "H 2.232 -0.623 3.169", "H 1.413 0.702 3.394"]}, "notes_on_the_results": {"doubts": ["For saddle 1: a further imaginary mode of 116i cm⁻¹ remained, though it was pushed along that mode and relaxed again."]}, "run_times": ["search by a learned potential (OrbMol-v2) plus a model of solvation (34 atoms): 1,221 s on 32 vCPUs (AMD EPYC).", "convergence of saddles, with the descents to their ends, by B3LYP-D4 in C-PCM water, in PySCF, 6 runs (34 atoms): 1,049 to 2,704 s each on 16 vCPUs (AMD EPYC, Intel Xeon).", "relaxation of the lowest candidates by B3LYP-D4 in C-PCM water, in PySCF, 9 runs (34 atoms): 170 to 2,958 s each on 16 vCPUs (AMD EPYC, Intel Xeon).", "search by a learned potential (OrbMol-v2) plus a model of solvation, 8 runs (16 to 34 atoms): 66 to 2,565 s each on 16 vCPUs (AMD EPYC, Intel Xeon).", "vibrations by B3LYP-D4 in C-PCM water, in PySCF, 12 runs (34 atoms): 796 to 1,986 s each on 32 vCPUs (AMD EPYC, Intel Xeon).", "def2-TZVPD single points in PySCF, in four functionals in SMD water, and in ωB97M-V also in C-PCM and a vacuum, 12 runs (34 atoms): 820 to 2,485 s each on 16 vCPUs (AMD EPYC, Intel Xeon).", "relaxation of the lowest candidates by B3LYP-D4 in C-PCM water, in PySCF, 6 runs (16 to 17 atoms): 119 to 632 s each on 8 vCPUs (AMD EPYC, Intel Xeon).", "vibrations by B3LYP-D4 in C-PCM water, in PySCF, 4 runs (16 to 17 atoms): 212 to 449 s each on 16 vCPUs (AMD EPYC).", "relaxation of the lowest candidates by B3LYP-D4 in C-PCM water, in PySCF, 4 runs (8 to 17 atoms): 66 to 276 s each on 4 vCPUs (AMD EPYC, Intel Xeon).", "def2-TZVPD single points in PySCF, in four functionals in SMD water, and in ωB97M-V also in C-PCM and a vacuum, 6 runs (8 to 17 atoms): 89 to 752 s each on 4 vCPUs (AMD EPYC, Intel Xeon).", "search by a learned potential (OrbMol-v2) plus a model of solvation, 2 runs (8 to 9 atoms): 143 to 161 s each on 4 vCPUs (AMD EPYC).", "vibrations by B3LYP-D4 in C-PCM water, in PySCF, 2 runs (8 to 9 atoms): 79 to 149 s each on 4 vCPUs (AMD EPYC, Intel Xeon)."]}